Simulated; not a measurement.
{"formula": "MnFe2Ru", "space_group": "I4/mmm", "property": "plasma frequency and Fermi velocity", "method": {"name": "r²SCAN", "program": "The DFT code and BoltzTraP2 26.3.1", "known_error": "In our tests on 28 metals, its plasma frequencies missed the measured ones by 13% in the median and were mostly too high, most of all in the magnets Fe and FeSn, at 1.7 and 2.6 times the measured."}, "notes": ["BoltzTraP2 interpolated the bands from 330 irreducible k-points. The sums over the Fermi surface are at 300 K, without spin–orbit coupling. The plasma frequency is Drude's, unscreened. All electrons are taken to have one mean free path λ, which isn't calculated. Correlations that make electrons heavier are left out.", "These are the figures of the magnetic order that is given, and can change much with that order.", "The remaining notes are on the crystal's structure and ground state.", "r²SCAN puts the magnetic metals Cr, Fe and Co too low in energy beside many of their compounds, so one that has been made can seem unstable, most of all where that element is among its competing phases.", "r²SCAN can give a metal moments that are too large, or that the real one lacks, and can choose the wrong order."], "values": {"plasma_frequency_eV": 4.44, "rms_fermi_velocity_1e5_m_per_s": 3.4, "resistivity_times_mean_free_path_1e-16_ohm_m2": 9.39, "lowest_plasma_frequency_eV": 4.24, "highest_plasma_frequency_eV": 4.54, "resistivity_times_mean_free_path_along_best_axis_1e-16_ohm_m2": 8.7, "resistivity_times_mean_free_path_along_worst_axis_1e-16_ohm_m2": 11.1, "spin_polarisation_of_current_percent": -32}, "structure": {"cell": {"a": 3.683, "c": 7.547}, "sites": [["Mn", "2a", 0, 0, 0], ["Fe", "4d", 0, 0.5, 0.25], ["Ru", "2b", 0, 0, 0.5]], "relaxed_in": "r²SCAN", "starting_structure": "a calculated one from the Alexandria database"}, "ground_state": {"method": "r²SCAN", "program": "dft", "energy_above_hull_meV_per_atom": 107, "magnetic_order": "ferrimagnetic"}, "notes_on_the_results": {"notes": ["The plasma frequency is 4.54 eV in the ab plane and 4.24 along c, with a root mean square of 4.44.", "The resistivity times λ is 8.70 × 10⁻¹⁶ Ω m² in the ab plane and 11.1 along c, with a harmonic mean of 9.39.", "The mean plasma frequency is 2.59 eV for the majority spin and 3.61 eV for the minority spin, which add in squares. In these sums the two spins have 0.39 and 0.45 states per eV and atom, with root-mean-square velocities of 2.91 and 3.78 × 10⁵ m/s. With one relaxation time, the current's spin polarisation is 32%, in favour of the minority spin."]}, "run_times": {"this_property": ["r²SCAN single point with band energies (4 atoms, 3,888 k-points, bands at 153 k-points, spin-polarised): 24 s on 4 vCPUs (AMD EPYC).", "r²SCAN single point with band energies, 2 runs (4 atoms, 3,888 k-points, spin-polarised): 13 s (bands at 320 k-points) and 16 s (bands at 330 k-points) on 16 vCPUs (AMD EPYC).", "BoltzTraP2, band interpolation and Boltzmann transport, 2 runs (4 atoms, 9 bands): 9 s (153 irreducible k-points) and 10 s (330 irreducible k-points) on 4 vCPUs (AMD EPYC).", "Together these used 11 vCPU-minutes."]}}